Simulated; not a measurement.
{"material": "amorphous Hf₇₆Al₁₃Zr₁₁ oxide", "family": "amorphous high-κ oxides", "design": {"base": "Hf", "second": "Zr", "second_percent": 11, "third": "Al", "third_percent": 13, "fourth": null, "fourth_percent": 0, "nitrogen": 0}, "nominal_atomic_percent": {"Al": 4.43, "Hf": 25.89, "O": 65.93, "Zr": 3.75}, "method": "One cell of this glass, which learned potentials quenched from the melt and DFT then relaxed. One cell's values scatter about the glass's. Springs kept the hot anions from pairing. So fast a quench leaves more disorder than a real glass has, and the composition may really crystallise or unmix. VASP then calculated the cells in r²SCAN+rVV10 at one k-point, without spin. A cell counts as relaxed if no force is over 0.15 eV/Å. A learned potential proposes how the ions follow a strain or a field, and directions in which it slides are pinned. That can leave one cell's modulus a fifth too high. The moduli are Voigt's averages, an upper bound. Neighbours are counted within 1.32 times the cation's usual distance to its three nearest anions, and their means are over the cations. The mean bond length averages each kind of bond's median. The formation energy is from the elements' crystals and molecules, whose runs had their own cutoff and k-meshes, with no correction. The electrons' responses are plain r²SCAN's. The spectrum is of independent electrons on a finer mesh, with the empty bands raised by HSE06's shift. Tauc's line is fitted where α is 30,000 to 200,000 per cm, and no gap is given where it ends well below the cells' lowest transitions. The index is at 633 nm, from ε∞ in a finite field, with that spectrum's dispersion.", "check_against_measurements": {"summary": "Against measurements on dense films and bulk glasses of oxides and oxynitrides, this method's mean error, and its root-mean-square error in a change, were: density 1% low and 5% (45 cases); Young's modulus 18% low and 21% (29 cases); index 1% high and 3% (34 cases); dielectric constant κ 3% low and 37% (76 cases); Tauc gap 13% low and 23% (31 cases, and 1 with no value). Over amorphous materials of all sorts, they were 1% high and 2% for 50 bond lengths, and 1% high and 13% for 53 coordination numbers. No formation energy or thermal conductivity was compared.", "properties": {"density": {"bar": "met", "least_change_taken_as_resolved": "12%"}, "Young's modulus": {"bar": "missed, with an error in a change of 21% (23% among films), against a bar of 11% and 64% for predicting no change", "least_change_taken_as_resolved": "26%"}, "refractive index": {"bar": "missed, with an error in a change of 4.1% among films, against a bar of 3.5% and 19% for predicting no change", "least_change_taken_as_resolved": "7%"}, "dielectric constant κ": {"bar": "missed, with an error in a change of 37% (45% among films), against a bar of 15% and 90% for predicting no change", "least_change_taken_as_resolved": "57%"}, "Tauc gap": {"bar": "missed, with an error in a change of 23%, against a bar of 9% and 39% for predicting no change", "least_change_taken_as_resolved": "26%"}, "mean bond length": {"bar": "missed, with an error in a change of 2.7% among films, against a bar of 2% and 22% for predicting no change", "least_change_taken_as_resolved": "4%"}, "mean coordination number": {"bar": "missed, with an error in a change of 13% (15% among films), against a bar of 10% and 69% for predicting no change", "least_change_taken_as_resolved": "17%"}}}, "atoms_in_the_cell": {"Al": 4, "Hf": 26, "O": 66, "Zr": 4}, "density_g_per_cm3": 8.599, "youngs_modulus_gpa": 141.083, "mean_coordination": 6.235, "mean_bond_length_angstrom": 2.079, "formation_energy_ev_per_atom": -3.658, "static_dielectric_constant": 18.544, "refractive_index": 2.09, "tauc_gap_ev": 5.24, "bulk_modulus_gpa": 135.044, "shear_modulus_gpa": 53.203, "electronic_dielectric_constant": 4.243, "hse06_gap_between_levels_at_gamma_ev": 5.127, "failures": [], "structure_from_the_learned_potential": {"cubic_cell_side_angstrom": 10.598, "positions_angstrom": {"Al": [[10.377, 6.447, 10.562], [1.965, 0.127, 3.986], [4.544, 8.341, 9.25], [2.046, 2.746, 2.45]], "Hf": [[10.328, 0.105, 5.938], [9.428, 5.621, 7.997], [6.345, 5.363, 8.878], [2.764, 5.361, 10.415], [7.714, 0.648, 1.537], [7.429, 8.298, 10.011], [7.035, 8.557, 6.778], [0.766, 3.242, 5.5], [10.529, 3.187, 0.408], [6.766, 8.36, 3.318], [3.373, 7.724, 1.857], [4.121, 9.711, 6.209], [1.904, 10.411, 0.593], [4.109, 6.58, 4.928], [8.941, 3.379, 3.36], [5.217, 4.105, 2.004], [5.918, 3.749, 5.217], [4.489, 0.779, 2.434], [6.974, 0.765, 4.716], [0.924, 5.321, 2.784], [1.106, 7.573, 5.127], [9.712, 0.374, 9.654], [8.557, 2.467, 7.239], [10.195, 8.801, 2.288], [1.43, 8.182, 8.33], [8.723, 6.221, 5.017]], "O": [[4.383, 5.24, 9.089], [6.028, 9.657, 5.102], [10.212, 4.789, 9.831], [10.331, 7.217, 8.985], [4.73, 2.205, 8.473], [8.401, 9.507, 2.73], [0.095, 2.692, 2.466], [8.177, 10.045, 0.036], [3.696, 0.168, 4.274], [1.707, 4.016, 1.212], [6.781, 2.145, 6.213], [7.647, 6.455, 3.26], [5.676, 9.454, 10.045], [3.821, 2.693, 1.931], [10.425, 10.421, 1.096], [9.34, 7.492, 0.942], [0.565, 9.572, 4.155], [10.218, 1.073, 7.711], [3.958, 5.596, 1.461], [9.518, 2.224, 5.345], [5.688, 10.076, 7.55], [8.021, 6.252, 9.764], [5.993, 7.404, 8.692], [2.373, 6.037, 5.961], [10.162, 3.925, 7.131], [5.253, 7.606, 6.131], [8.276, 8.975, 8.305], [4.864, 4.898, 6.467], [0.877, 1.612, 10.122], [8.238, 1.507, 3.282], [7.261, 3.965, 2.359], [6.242, 4.813, 0.272], [2.914, 0.447, 7.023], [10.38, 7.07, 3.61], [5.991, 1.365, 0.764], [3.819, 9.73, 1.554], [1.263, 6.394, 0.913], [8.948, 1.958, 0.368], [3.365, 0.493, 9.968], [7.988, 8.089, 5.023], [5.586, 2.24, 3.886], [8.38, 10.492, 5.911], [2.127, 0.953, 2.388], [2.337, 6.645, 3.447], [2.414, 3.715, 9.264], [0.635, 8.973, 6.666], [2.301, 3.151, 6.759], [7.808, 6.395, 6.943], [5.014, 4.971, 3.838], [1.613, 8.772, 1.815], [3.39, 8.592, 7.952], [7.761, 4.09, 8.151], [9.632, 4.864, 1.759], [6.699, 7.622, 1.272], [7.785, 4.353, 4.975], [1.999, 6.216, 8.652], [3.469, 7.57, 10.431], [4.823, 7.696, 3.304], [2.923, 8.424, 5.181], [10.328, 6.535, 6.296], [0.877, 9.659, 9.515], [6.225, 10.444, 2.82], [7.831, 1.258, 8.718], [10.249, 4.674, 4.355], [1.175, 1.289, 5.036], [1.991, 3.83, 3.86]], "Zr": [[2.768, 1.755, 8.523], [3.056, 4.849, 7.524], [5.871, 0.781, 9.228], [7.768, 5.815, 1.334]]}}, "structure_relaxed_by_dft": {"cubic_cell_side_angstrom": 10.601, "positions_angstrom": {"Al": [[10.383, 6.448, 10.582], [1.967, 0.14, 3.982], [4.54, 8.329, 9.254], [2.043, 2.748, 2.446]], "Hf": [[10.341, 0.11, 5.936], [9.442, 5.627, 8.014], [6.353, 5.364, 8.879], [2.756, 5.358, 10.41], [7.724, 0.644, 1.541], [7.429, 8.3, 10.011], [7.042, 8.575, 6.781], [0.771, 3.258, 5.502], [10.53, 3.179, 0.412], [6.772, 8.364, 3.323], [3.366, 7.715, 1.862], [4.123, 9.71, 6.197], [1.903, 10.404, 0.592], [4.119, 6.578, 4.926], [8.94, 3.384, 3.371], [5.218, 4.109, 1.996], [5.909, 3.732, 5.211], [4.493, 0.779, 2.412], [6.972, 0.756, 4.707], [0.924, 5.325, 2.78], [1.11, 7.571, 5.129], [9.707, 0.363, 9.652], [8.556, 2.467, 7.237], [10.2, 8.808, 2.299], [1.426, 8.186, 8.326], [8.724, 6.222, 5.035]], "O": [[4.384, 5.26, 9.089], [6.032, 9.647, 5.086], [10.226, 4.794, 9.844], [10.342, 7.225, 9.01], [4.718, 2.21, 8.466], [8.408, 9.525, 2.758], [0.091, 2.695, 2.469], [8.179, 10.039, 0.047], [3.696, 0.159, 4.274], [1.7, 4.008, 1.203], [6.796, 2.148, 6.199], [7.669, 6.459, 3.267], [5.674, 9.456, 10.029], [3.815, 2.7, 1.927], [10.422, 10.418, 1.092], [9.347, 7.489, 0.961], [0.572, 9.582, 4.154], [10.222, 1.069, 7.714], [3.953, 5.59, 1.453], [9.528, 2.234, 5.344], [5.703, 10.099, 7.524], [8.029, 6.253, 9.767], [5.996, 7.404, 8.701], [2.368, 6.033, 5.959], [10.159, 3.929, 7.131], [5.253, 7.612, 6.141], [8.296, 8.984, 8.312], [4.87, 4.904, 6.45], [0.876, 1.61, 10.116], [8.223, 1.525, 3.286], [7.261, 3.972, 2.371], [6.245, 4.828, 0.275], [2.903, 0.435, 7.029], [10.392, 7.074, 3.614], [5.991, 1.373, 0.771], [3.811, 9.718, 1.558], [1.268, 6.396, 0.922], [8.952, 1.948, 0.38], [3.371, 0.499, 9.984], [7.989, 8.09, 5.03], [5.571, 2.221, 3.883], [8.384, 10.505, 5.909], [2.124, 0.957, 2.382], [2.346, 6.642, 3.453], [2.428, 3.717, 9.262], [0.637, 8.981, 6.665], [2.298, 3.153, 6.767], [7.815, 6.397, 6.958], [5.031, 4.972, 3.831], [1.602, 8.767, 1.818], [3.394, 8.594, 7.954], [7.771, 4.089, 8.162], [9.64, 4.866, 1.756], [6.716, 7.638, 1.276], [7.778, 4.356, 4.982], [1.994, 6.209, 8.648], [3.453, 7.577, 10.432], [4.829, 7.688, 3.302], [2.932, 8.414, 5.184], [10.338, 6.544, 6.313], [0.88, 9.662, 9.512], [6.224, 10.439, 2.81], [7.833, 1.26, 8.724], [10.248, 4.686, 4.358], [1.177, 1.3, 5.034], [1.986, 3.829, 3.856]], "Zr": [[2.746, 1.752, 8.525], [3.068, 4.852, 7.524], [5.86, 0.784, 9.229], [7.773, 5.82, 1.344]]}}, "run_times": ["melt and quench on the learned potential PET-MAD-S 1.6 (with VASP's single points, to correct its pressure), 6 runs (100 to 102 atoms): 3,265 to 7,566 s each on 4 vCPUs (AMD EPYC, Intel Xeon).", "r²SCAN+rVV10 relaxation in VASP, 6 runs (100 to 102 atoms): 274 to 458 s each on 16 vCPUs (AMD EPYC, Intel Xeon).", "r²SCAN response to a field in VASP, 4 runs (100 to 102 atoms): 745 to 2,833 s each on 16 vCPUs (AMD EPYC, Intel Xeon).", "r²SCAN+rVV10 force constants in VASP, 4 runs (100 to 102 atoms): 513 to 777 s each on 16 vCPUs (AMD EPYC, Intel Xeon).", "r²SCAN+rVV10 elastic constants in VASP, 6 runs (100 to 102 atoms): 849 to 1,297 s each on 16 vCPUs (AMD EPYC, Intel Xeon).", "HSE06 levels in VASP, 4 runs (100 to 102 atoms): 192 to 214 s each on 16 vCPUs (AMD EPYC, Intel Xeon).", "r²SCAN optical spectrum in VASP, 4 runs (100 to 102 atoms): 576 to 693 s each on 16 vCPUs (AMD EPYC, Intel Xeon)."]}